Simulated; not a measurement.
{"formula": "BaAl2Ge2O8", "space_group": "C2/c", "property": "point defect", "of": {"defect": "Fe on Al's site", "site": ["Al", "8f", 0.1367, 0.4305, 0.8914]}, "method": {"name": "r²SCAN supercell at one k-point, searched from several starting structures in PBEsol, corrected for its size, and set against HSE06's band edges", "program": "VASP 6.6.1, with our DFT code for the band edges and the permittivity, and pydefect 0.10.1 for the correction", "known_error": "Twenty-nine levels of Ti to Cu, nearly all in tetrahedral semiconductors, were 0.2 eV from measured ones on average, but both in gaps of over 3.5 eV were 0.8 too high; formation energies were 0.5 eV off for Schottky and Frenkel pairs, nearly all in halides, and a like calculation of neutral oxygen vacancies was 0.8 eV off."}, "notes": ["Only the nearest neighbours are listed, so longer bonds may be left out.", "The remaining notes are on the crystal's structure and ground state.", "A real form can lie above another if it is made at high pressure or temperature. DFT can also misrank two forms, as r²SCAN puts rutile above anatase, and hcp Co above bcc.", "The gap in r²SCAN is typically 20 to 30% too narrow, by our tests."], "caution": "Some of these results are doubtful; see the notes after them.", "values": {"stable_charges": null, "transition_levels": null, "formation_energy_with_fermi_level_at_valence_band_top_eV": null, "formation_energy_with_fermi_level_in_mid_gap_eV": null}, "structure": {"cell": {"a": 13.64, "b": 13.405, "c": 8.829, "beta": 100.95}, "sites": [["Ba", "8f", 0.1843, 0.2497, 0.2112], ["Al", "8f", 0.0769, 0.1308, 0.5255], ["Al", "8f", 0.1367, 0.4305, 0.8914], ["Ge", "8f", 0.0769, 0.3677, 0.5228], ["Ge", "8f", 0.1389, 0.0693, 0.8946], ["O", "8f", 0.0518, 0.3742, 0.9916], ["O", "8f", 0.0524, 0.1238, 0.9919], ["O", "8f", 0.1053, 0.2489, 0.4606], ["O", "8f", 0.1226, 0.4408, 0.3889], ["O", "8f", 0.1267, 0.059, 0.3921], ["O", "8f", 0.142, 0.1192, 0.7142], ["O", "8f", 0.1425, 0.3809, 0.7107], ["O", "8f", 0.249, 0.3826, 0.9987]], "relaxed_in": "r²SCAN", "starting_structure": "a measured one from the Crystallography Open Database"}, "ground_state": {"method": "r²SCAN", "program": "our DFT code", "energy_above_hull_meV_per_atom": 8, "magnetic_order": "none"}, "notes_on_the_results": {"notes": ["Charges from +3 to −3 were calculated, in a supercell of 104 atoms whose images lie 12.1 Å apart. There, at one mean-value k-point, away from Γ, VASP relaxed 38 defect structures with PBEsol, and then, with r²SCAN, the best at each charge that the defect held. A relaxation stops, often at its first step in the second functional, once it is predicted to gain under 4 meV more in the first or 8 meV in the second, and that gain is counted. One that runs out of steps may have up to 50 meV left. The size correction (after Kumagai and Oba) uses a static permittivity of 6.1 to 9.1 by axis. Of two sites it is on the one that is lowest at a charge of −1, by 0.15 eV in PBEsol. Its other charges were started only there, and on another site its levels may differ.", "The band edges are HSE06's, by our DFT code, 5.9 eV apart. Aligned by the mean electrostatic potential, HSE06's valence-band top lies 0.84 eV below r²SCAN's, and its conduction-band bottom 0.32 eV above r²SCAN's, whose gap is 4.77 eV with the supercell's settings. Unless it is said below, a deep level stays put while those edges move, so its depth changes by that edge's shift.", "The defect's levels aren't settled, since at a charge of −3 a run didn't finish or didn't settle.", "The study goes on without counting those runs of the defect, so none of the numbers below is settled. As the Fermi level rises through the gap, the defect's charge goes from +2 to +1, then 0, then −1. (+2/+1) lies 0.35 eV above the valence-band top and 5.57 eV below the conduction-band bottom. (+1/0) lies 1.53 eV above the valence-band top and 4.39 eV below the conduction-band bottom. (0/−1) lies 4.80 eV above the valence-band top and 1.12 eV below the conduction-band bottom.", "At a charge of −1, with four unpaired electrons and 92% of the atoms' spin on one Fe, it has 4 O at 1.91 to 2.01 Å, where Al had 4 O at 1.74 to 1.76 Å. At a charge of 0, with five unpaired electrons and 84% of the atoms' spin on one Fe, it has 4 O at 1.84 to 1.87 Å, where Al had 4 O at 1.74 to 1.76 Å. At a charge of +1, with four unpaired electrons and 83% of the atoms' spin on one Fe, it has 4 O at 1.75 to 1.81 Å, where Al had 4 O at 1.74 to 1.76 Å. At a charge of +2, with three unpaired electrons and 82% of the atoms' spin on one Fe, it has 4 O at 1.69 to 1.73 Å, where Al had 4 O at 1.74 to 1.76 Å.", "Formation energy, not settled: 0.52 eV with the Fermi level in mid-gap (−1.36 eV at the valence-band top and −0.60 eV at the conduction-band bottom), under the conditions of growth that favour the defect most, with chemical potentials, counted from the elements at 0 K, of −0.65 eV for Fe and −4.81 eV for Al, in equilibrium with solid BaGe₄O₉ from the Materials Project, solid Fe₂O₃ from the Materials Project and solid BaGeO₃ from OQMD. Where the energy is below zero, the defect would form until it had moved the Fermi level.", "At a charge of +1 the defect can capture an electron from the conduction-band bottom, which frees 4.39 eV. Its luminescence isn't settled, since its levels aren't, so these numbers are only for information. The atoms then move, by 5.4 amu^½ Å in mass-weighted distance, and give 1.32 eV to phonons, so the emission peaks at 3.07 eV. Of that relaxation, 0.39 eV is the correction for the cell's size, mostly for the ions' polarisation beyond it. The motion and its forces are only those within the cell. By the forces that set off that motion, the phonons' mean energy is 84 meV, and so the Huang–Rhys factor is 16. That makes the band 0.78 eV wide at half its height in the cold, and 0.82 eV at 300 K. The two states' parabolas cross 1.8 eV up, which is the classical barrier to capture without light. Any error in HSE06's gap passes into these energies.", "At a charge of +3 and −3 at least one starting structure didn't settle, or rearranged the whole cell, and is left out. Where Fe has a partly filled d or f shell, its levels are less sure, since r²SCAN misplaces such a shell.", "The remaining notes are on the crystal's structure and ground state.", "The crystal lies 8 meV per atom above another structure of this formula, one built by analogy with a form of BaAl₂Si₂O₈, in space group P2_1/c."]}, "run_times": {"this_property": ["Our DFT code, r²SCAN single point (52 atoms, 12 k-points): 11 s on 16 vCPUs (AMD EPYC).", "Our DFT code, HSE06 single point (52 atoms, 8 k-points): 2.9 min on 32 vCPUs (AMD EPYC).", "Our DFT code, r²SCAN single point with band energies (52 atoms, 30 k-points, bands at 4 k-points): 19 s on 16 vCPUs (AMD EPYC).", "Our DFT code, r²SCAN DFPT Γ-point phonons, permittivity and Born charges with their ground state (52 atoms, 12 k-points, further k-points of its own for the field's response): 3.9 min on 16 vCPUs (AMD EPYC).", "pydefect, finite-size charge corrections, 38 runs: 2 to 4 s each on 4 vCPUs, summing to 85 s.", "Its runs, timed or not, include those on the perfect crystal, and any on an element, but not those behind its hull of competing phases."]}}